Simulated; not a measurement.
{"material": "amorphous Hf₆₇La₁₈Y₁₅ oxynitride with 24% N", "family": "amorphous high-κ oxides", "design": {"base": "Hf", "second": "Y", "second_percent": 15, "third": "La", "third_percent": 18, "fourth": null, "fourth_percent": 0, "nitrogen": 24}, "nominal_atomic_percent": {"Hf": 25.39, "La": 6.82, "N": 14.9, "O": 47.19, "Y": 5.69}, "method": "One cell of this glass, which learned potentials quenched from the melt and DFT then relaxed. One cell's values scatter about the glass's. Springs kept the hot anions from pairing. So fast a quench leaves more disorder than a real glass has, and the composition may really crystallise or unmix. VASP then calculated the cells in r²SCAN+rVV10 at one k-point, without spin. A cell counts as relaxed if no force is over 0.15 eV/Å. A learned potential proposes how the ions follow a strain or a field, and directions in which it slides are pinned. That can leave one cell's modulus a fifth too high. The moduli are Voigt's averages, an upper bound. Neighbours are counted within 1.32 times the cation's usual distance to its three nearest anions, and their means are over the cations. The mean bond length averages each kind of bond's median. The formation energy is from the elements' crystals and molecules, whose runs had their own cutoff and k-meshes, with no correction. The electrons' responses are plain r²SCAN's. The spectrum is of independent electrons on a finer mesh, with the empty bands raised by HSE06's shift. Tauc's line is fitted where α is 30,000 to 200,000 per cm, and no gap is given where it ends well below the cells' lowest transitions. The index is at 633 nm, from ε∞ in a finite field, with that spectrum's dispersion.", "check_against_measurements": {"summary": "Against measurements on dense films and bulk glasses of oxides and oxynitrides, this method's mean error, and its root-mean-square error in a change, were: density 1% low and 5% (45 cases); Young's modulus 18% low and 21% (29 cases); index 1% high and 3% (34 cases); dielectric constant κ 3% low and 37% (76 cases); Tauc gap 13% low and 23% (31 cases, and 1 with no value). Over amorphous materials of all sorts, they were 1% high and 2% for 50 bond lengths, and 1% high and 13% for 53 coordination numbers. No formation energy or thermal conductivity was compared.", "properties": {"density": {"bar": "met", "least_change_taken_as_resolved": "12%"}, "Young's modulus": {"bar": "missed, with an error in a change of 21% (23% among films), against a bar of 11% and 64% for predicting no change", "least_change_taken_as_resolved": "26%"}, "refractive index": {"bar": "missed, with an error in a change of 4.1% among films, against a bar of 3.5% and 19% for predicting no change", "least_change_taken_as_resolved": "7%"}, "dielectric constant κ": {"bar": "missed, with an error in a change of 37% (45% among films), against a bar of 15% and 90% for predicting no change", "least_change_taken_as_resolved": "57%"}, "Tauc gap": {"bar": "missed, with an error in a change of 23%, against a bar of 9% and 39% for predicting no change", "least_change_taken_as_resolved": "26%"}, "mean bond length": {"bar": "missed, with an error in a change of 2.7% among films, against a bar of 2% and 22% for predicting no change", "least_change_taken_as_resolved": "4%"}, "mean coordination number": {"bar": "missed, with an error in a change of 13% (15% among films), against a bar of 10% and 69% for predicting no change", "least_change_taken_as_resolved": "17%"}}}, "atoms_in_the_cell": {"Hf": 25, "La": 7, "N": 15, "O": 47, "Y": 6}, "density_g_per_cm3": 8.291, "youngs_modulus_gpa": 139.418, "mean_coordination": 6.184, "mean_bond_length_angstrom": 2.231, "formation_energy_ev_per_atom": -3.241, "bulk_modulus_gpa": 122.292, "shear_modulus_gpa": 53.213, "failures": [], "structure_from_the_learned_potential": {"cubic_cell_side_angstrom": 11.149, "positions_angstrom": {"Hf": [[9.181, 0.065, 6.115], [11.02, 3.798, 9.985], [9.087, 3.635, 1.313], [1.329, 9.922, 0.133], [9.793, 8.016, 1.105], [4.456, 9.304, 5.038], [1.286, 8.678, 3.119], [10.707, 0.195, 2.696], [11.088, 5.535, 7.099], [1.258, 2.64, 1.869], [9.102, 1.151, 10.465], [3.78, 7.35, 1.708], [1.665, 6.842, 9.798], [7.883, 7.774, 6.37], [0.217, 0.681, 8.174], [6.824, 8.364, 3.476], [6.595, 3.559, 10.249], [6.832, 9.311, 0.047], [6.184, 4.201, 3.002], [3.668, 10.601, 8.675], [8.407, 2.621, 7.874], [6.208, 5.178, 6.48], [0.985, 5.702, 2.089], [7.111, 6.384, 0.776], [3.461, 4.457, 0.161]], "La": [[9.688, 9.041, 9.057], [3.301, 3.559, 8.107], [9.957, 3.11, 4.994], [3.878, 0.381, 1.559], [5.42, 1.703, 5.352], [3.028, 4.994, 4.967], [1.543, 8.96, 6.818]], "N": [[2.62, 9.07, 1.573], [0.002, 4.003, 0.992], [2.261, 6.157, 0.594], [10.937, 9.681, 1.598], [8.32, 7.552, 10.581], [9.953, 3.899, 7.661], [9.221, 0.762, 8.261], [7.949, 1.813, 6.067], [10.936, 7.226, 2.712], [5.434, 4.2, 4.866], [8.261, 10.448, 10.358], [8.89, 3.555, 10.32], [2.127, 0.187, 7.504], [7.91, 8.74, 1.801], [9.265, 1.501, 1.44]], "O": [[4.978, 0.756, 7.854], [3.063, 11.065, 10.56], [6.872, 6.268, 2.919], [7.947, 9.741, 6.972], [4.339, 5.706, 6.986], [3.154, 2.745, 1.299], [2.68, 8.59, 9.406], [1.918, 3.734, 9.993], [9.176, 0.143, 4.044], [6.524, 5.554, 10.159], [5.569, 9.498, 9.429], [8.575, 8.131, 4.53], [1.597, 4.423, 6.849], [5.467, 7.66, 0.509], [0.765, 10.396, 4.107], [10.983, 5.735, 9.414], [9.056, 5.866, 1.402], [2.574, 8.62, 4.824], [0.313, 10.39, 9.581], [10.719, 5.362, 5.128], [8.393, 3.924, 3.299], [7.931, 5.758, 5.666], [5.976, 10.831, 1.099], [10.948, 1.33, 6.176], [0.461, 1.902, 3.586], [4.682, 5.157, 1.734], [4.778, 8.256, 3.237], [9.542, 7.114, 7.482], [7.204, 1.732, 9.614], [1.321, 6.933, 7.735], [4.056, 9.138, 7.091], [6.752, 3.943, 8.034], [6.782, 6.823, 7.839], [10.666, 10.041, 7.022], [1.296, 0.648, 1.375], [6.002, 2.109, 3.006], [6.028, 7.919, 5.486], [3.803, 0.033, 4.515], [2.44, 6.713, 3.189], [3.515, 5.798, 9.535], [3.279, 2.624, 5.734], [7.012, 4.042, 1.039], [1.7, 4.162, 3.178], [6.319, 10.276, 4.142], [11.071, 1.773, 9.901], [0.236, 8.059, 10.748], [4.66, 3.283, 10.153]], "Y": [[9.121, 6.137, 3.752], [4.747, 7.388, 8.612], [1.895, 0.975, 5.289], [6.875, 11.007, 8.466], [7.396, 0.448, 2.628], [8.489, 5.843, 9.047]]}}, "structure_relaxed_by_dft": {"cubic_cell_side_angstrom": 11.155, "positions_angstrom": {"Hf": [[9.2, 0.067, 6.165], [11.018, 3.904, 9.948], [9.09, 3.6, 1.246], [1.359, 9.911, 0.105], [9.762, 8.059, 1.152], [4.449, 9.312, 5.013], [1.255, 8.685, 3.111], [10.733, 0.175, 2.74], [11.098, 5.549, 7.063], [1.236, 2.63, 1.847], [9.341, 0.918, 10.454], [3.769, 7.369, 1.738], [1.643, 6.86, 9.806], [7.885, 7.764, 6.357], [0.253, 0.672, 8.172], [6.832, 8.372, 3.468], [6.583, 3.481, 10.228], [6.823, 9.267, 0.047], [6.229, 4.149, 2.994], [3.686, 10.585, 8.705], [8.465, 2.627, 7.951], [6.253, 5.079, 6.481], [0.983, 5.692, 2.11], [7.046, 6.288, 0.762], [3.487, 4.533, 0.118]], "La": [[9.73, 8.963, 9.089], [3.293, 3.524, 8.066], [9.927, 3.061, 4.975], [3.889, 0.403, 1.574], [5.456, 1.641, 5.327], [3.063, 4.93, 4.937], [1.546, 8.938, 6.775]], "N": [[2.635, 9.101, 1.594], [11.149, 4.023, 0.985], [2.247, 6.195, 0.618], [10.999, 9.653, 1.661], [8.243, 7.556, 10.637], [9.967, 3.96, 7.681], [9.249, 0.763, 8.266], [7.98, 1.814, 6.116], [10.916, 7.21, 2.711], [5.457, 4.124, 4.859], [8.252, 10.379, 10.315], [8.902, 3.64, 10.289], [2.13, 0.155, 7.529], [7.949, 8.965, 1.87], [9.339, 1.475, 1.403]], "O": [[4.988, 0.736, 7.872], [3.052, 11.087, 10.57], [6.877, 6.281, 2.92], [7.991, 9.725, 7.003], [4.38, 5.631, 6.967], [3.1, 2.798, 1.203], [2.418, 8.758, 9.461], [1.915, 4.037, 9.91], [9.185, 0.222, 4.084], [6.532, 5.495, 10.141], [5.536, 9.467, 9.421], [8.577, 8.115, 4.521], [1.606, 4.427, 6.784], [5.504, 7.667, 0.616], [0.723, 10.356, 4.198], [10.938, 5.859, 9.403], [9.009, 5.88, 1.402], [2.584, 8.621, 4.803], [11.056, 10.706, 9.973], [10.684, 5.312, 5.106], [8.387, 3.902, 3.263], [7.912, 5.749, 5.634], [5.949, 10.85, 1.036], [10.978, 1.326, 6.221], [0.495, 1.878, 3.612], [4.726, 5.176, 1.708], [4.78, 8.24, 3.275], [9.553, 7.117, 7.432], [7.312, 1.692, 9.685], [1.386, 6.914, 7.73], [4.003, 9.116, 7.099], [6.738, 3.855, 8.042], [6.802, 6.754, 7.808], [10.719, 10.045, 7.161], [1.302, 0.629, 1.411], [6.012, 2.067, 2.974], [6.031, 8.0, 5.518], [3.769, 0.036, 4.471], [2.423, 6.716, 3.201], [3.595, 5.999, 9.607], [3.308, 2.582, 5.776], [6.994, 3.975, 1.013], [1.699, 4.128, 3.175], [6.297, 10.304, 4.131], [0.092, 1.953, 9.726], [0.191, 8.108, 10.762], [4.631, 3.309, 10.102]], "Y": [[9.108, 6.111, 3.734], [4.79, 7.378, 8.472], [1.897, 0.973, 5.282], [6.908, 11.018, 8.505], [7.432, 0.364, 2.561], [8.495, 5.834, 9.075]]}}, "run_times": ["melt and quench on the learned potential PET-MAD-S 1.6 (with VASP's single points, to correct its pressure), 6 runs (98 to 103 atoms): 7,326 to 11,008 s each on 4 vCPUs (AMD EPYC).", "r²SCAN+rVV10 relaxation in VASP, 6 runs (98 to 103 atoms): 544 to 2,136 s each on 16 vCPUs (AMD EPYC, Intel Xeon).", "r²SCAN response to a field in VASP, 4 runs (98 to 103 atoms): 3,270 to 4,298 s each on 16 vCPUs (AMD EPYC).", "r²SCAN+rVV10 force constants in VASP, 4 runs (98 to 103 atoms): 764 to 1,882 s each on 16 vCPUs (AMD EPYC, Intel Xeon).", "r²SCAN+rVV10 elastic constants in VASP, 6 runs (98 to 103 atoms): 1,456 to 5,692 s each on 16 vCPUs (AMD EPYC, Intel Xeon).", "HSE06 levels in VASP, 4 runs (98 to 103 atoms): 325 to 595 s each on 16 vCPUs (Intel Xeon).", "r²SCAN optical spectrum in VASP, 4 runs (98 to 103 atoms): 781 to 1,309 s each on 16 vCPUs (AMD EPYC, Intel Xeon)."]}